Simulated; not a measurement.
{"formula": "Rb2GeB4O9", "space_group": "P2_1", "property": "band gap", "method": {"name": "HSE06, without phonons or spin–orbit coupling, but for the values that name the coupling", "program": "dft"}, "notes": ["Coordinates of k are in the reciprocal axes of the conventional cell."], "values": {"band_gap_eV": 6.03, "gap_type": "direct", "valence_top_at": "Γ", "conduction_bottom_at": "Γ", "least_direct_gap_eV": 6.03, "band_gap_with_spin_orbit_eV": 6.03}, "structure": {"cell": {"a": 6.623, "b": 9.941, "c": 13.247, "beta": 90.39}, "sites": [["Rb", "2a", 0.2069, 0, 0.1266], ["Rb", "2a", 0.2456, 0.7248, 0.3843], ["Rb", "2a", 0.2719, 0.7218, 0.8643], ["Rb", "2a", 0.2787, 0.9426, 0.6182], ["Ge", "2a", 0.2424, 0.2161, 0.3699], ["Ge", "2a", 0.2553, 0.2257, 0.8837], ["B", "2a", 0.0062, 0.5281, 0.1754], ["B", "2a", 0.0985, 0.5527, 0.6613], ["B", "2a", 0.1578, 0.39, 0.0442], ["B", "2a", 0.1634, 0.4115, 0.5157], ["B", "2a", 0.3063, 0.3907, 0.2074], ["B", "2a", 0.3637, 0.4173, 0.7447], ["B", "2a", 0.4303, 0.5495, 0.5934], ["B", "2a", 0.4559, 0.5297, 0.0754], ["O", "2a", 0.0155, 0.9754, 0.9195], ["O", "2a", 0.0224, 0.4637, 0.5792], ["O", "2a", 0.0643, 0.1314, 0.2967], ["O", "2a", 0.0826, 0.3095, 0.9591], ["O", "2a", 0.0916, 0.3115, 0.4531], ["O", "2a", 0.1169, 0.1332, 0.7932], ["O", "2a", 0.1419, 0.4825, 0.2448], ["O", "2a", 0.1696, 0.4614, 0.7464], ["O", "2a", 0.2336, 0.3087, 0.1253], ["O", "2a", 0.2657, 0.6331, 0.6264], ["O", "2a", 0.3159, 0.4854, 0.0073], ["O", "2a", 0.3589, 0.4542, 0.5122], ["O", "2a", 0.3909, 0.3123, 0.2894], ["O", "2a", 0.4028, 0.1248, 0.4495], ["O", "2a", 0.4158, 0.1287, 0.9609], ["O", "2a", 0.4294, 0.3208, 0.8133], ["O", "2a", 0.4744, 0.4813, 0.1711], ["O", "2a", 0.494, 0.9637, 0.3203]], "relaxed_in": "r²SCAN", "starting_structure": "a measured one from the Crystallography Open Database"}, "ground_state": {"method": "r²SCAN", "program": "dft", "energy_above_hull_meV_per_atom": 0, "band_gap_eV": 4.89, "magnetic_order": "none"}, "notes_on_the_results": {"notes": ["The valence bands are as high at the zone-boundary point k = (0, 0, 0.5), to within 0.01 eV.", "Spin–orbit coupling doesn't change the gap in r²SCAN on this structure, and so is taken not to change HSE06's."], "on_the_method": {"known_error": "In our tests on 19 crystals other than halides to which it gave over 6 eV, HSE06 missed the measured gap, mostly an edge of absorption, by 0.65 eV on average, and was usually too narrow."}}, "run_times": {"this_property": ["HSE06 single point with band energies (64 atoms, 8 k-points, bands at 5 k-points): 47 s on 32 vCPUs (AMD EPYC).", "r²SCAN+SOC single point with band energies (64 atoms, 12 k-points, with a search for the band edges over many further k-points): 6.6 min on 16 vCPUs (AMD EPYC).", "Together these used 2.2 vCPU-hours.", "Of these, the runs added for a study of the band edges with spin–orbit coupling (methods run: r²SCAN+SOC) used 1.8 vCPU-hours.", "A calculation may also rest on runs that weren't added for it."]}}